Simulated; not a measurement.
{"formula": "Bi2AlSe2BrCl4", "space_group": "P-1", "property": "one free layer's structure and bands, and the energy to peel it off the crystal", "method": {"name": "r²SCAN+rVV10, with HSE06 for the gap that is marked so", "program": "dft", "known_error": "In our tests its exfoliation energies lay within the wide scatter of measurements for three crystals and 35% under the one measurement for a fourth, the gaps of 11 monolayers were on average a fifth narrower than tunnelling spectra give on a substrate (which itself narrows them), and the ionisation energies of three dichalcogenides were within 0.15 eV of the usual values on a substrate, so that with the narrow gaps their affinities came out 0.4 to 0.6 eV too large, while wide-gap BN's ionisation energy was 1.5 eV too small. Those tests were all without HSE06."}, "notes": ["Here k is in the reciprocal vectors of the layer's cell.", "The layer's other figures leave out spin–orbit coupling.", "The layer was relaxed with about 14 Å of vacuum between its images, keeping its symmetry, and wasn't tested for distortions or unstable vibrations. Its cell is converged to about 0.3% by its stress, with any steps made between relaxations in fixed cells.", "The space group and the ground state are the bulk crystal's, as are the sizes of the errors in the later notes, though their warnings about the method hold for the layer too.", "The remaining notes are on the crystal's structure and ground state.", "Without spin–orbit coupling, the gap in r²SCAN+rVV10 of a compound of Pb, Bi or Po can be far wider than the real one, as it is in PbTe and Bi₂Te₃.", "With spin–orbit coupling a gap in r²SCAN+rVV10 is usually too narrow, so it needn't be nearer the real one than the gap without."], "caution": "Some of these results are doubtful; see the notes after them.", "structure": {"free_layer": {"layer_group_in_its_standard_setting": "p-1", "cell": {"a": 6.865, "b": 8.14, "gamma": 107.16}, "columns": ["element", "x", "y", "height_Å"], "atoms": [["Bi", 0.3211, 0.3362, -1.387], ["Bi", 0.3199, 0.8254, -1.279], ["Bi", 0.6801, 0.1746, 1.279], ["Bi", 0.6789, 0.6638, 1.387], ["Al", 0.2715, 0.5725, -4.819], ["Al", 0.7285, 0.4275, 4.819], ["Se", 0.6042, 0.1503, -1.497], ["Se", 0.6125, 0.6536, -1.391], ["Se", 0.3875, 0.3464, 1.391], ["Se", 0.3958, 0.8497, 1.497], ["Br", 0.0, 0.0, 0.0], ["Br", 0.0, 0.5, 0.0], ["Cl", 0.1918, 0.557, -6.828], ["Cl", 0.446, 0.3966, -4.28], ["Cl", 0.4383, 0.8347, -4.211], ["Cl", 0.0238, 0.5055, -3.394], ["Cl", 0.9762, 0.4945, 3.394], ["Cl", 0.5617, 0.1653, 4.211], ["Cl", 0.554, 0.6034, 4.28], ["Cl", 0.8082, 0.443, 6.828]], "relaxed_in": "r²SCAN+rVV10"}, "bulk_crystal": {"cell": {"a": 6.827, "b": 8.217, "c": 11.319, "alpha": 68.86, "beta": 73.73, "gamma": 72.49}, "sites": [["Bi", "2i", 0.2786, 0.1208, 0.1235], ["Bi", "2i", 0.2788, 0.6133, 0.1309], ["Al", "2i", 0.1646, 0.2285, 0.4624], ["Se", "2i", 0.4316, 0.7103, 0.8652], ["Se", "2i", 0.4392, 0.2104, 0.8562], ["Br", "1a", 0, 0, 0], ["Br", "1c", 0, 0.5, 0], ["Cl", "2i", 0.051, 0.1534, 0.6668], ["Cl", "2i", 0.0604, 0.6487, 0.6618], ["Cl", "2i", 0.3353, 0.9888, 0.4095], ["Cl", "2i", 0.3493, 0.4229, 0.4154]], "relaxed_in": "r²SCAN+rVV10", "starting_structure": "a measured one from the Crystallography Open Database"}}, "values": {"exfoliation_energy_meV_per_Å2": 29.6, "exfoliation_energy_meV_per_atom": 79, "layer_band_gap_eV": 1.52, "layer_gap_is_direct": false, "layer_least_direct_gap_eV": 1.98, "layer_valence_top_at": "Γ", "layer_conduction_bottom_at": "k = (0.5, 0)", "layer_band_gap_hse06_eV": 1.88, "layer_band_gap_with_spin_orbit_eV": 0.84, "layer_ionisation_energy_eV": 7.71, "layer_electron_affinity_eV": 6.19, "layer_magnetic_order": "none", "layer_thickness_between_outermost_nuclei_Å": 13.66, "layer_strain_when_freed_percent": {"least": -0.9, "greatest": 0.8}, "layer_spacing_in_the_crystal_Å": 10.36, "shortest_contact_between_layers_Å": 3.41}, "ground_state": {"method": "r²SCAN+rVV10", "program": "dft", "energy_above_hull_meV_per_atom": 0, "magnetic_order": "none"}, "notes_on_the_results": {"notes": ["The crystal's layers may have a better stacking, from which peeling would take more, but the search for it didn't settle.", "Where the edges lie is less sure than the gap, since other valleys may come close.", "In HSE06, by the DFT code, at the same positions and without spin–orbit coupling, the layer's gap is 1.88 eV, indirect by 0.46 eV. The crystal's gap in HSE06 is 1.83 eV.", "In the DFT code's r²SCAN+rVV10, the layer's gap is 0.84 eV with spin–orbit coupling and 1.52 eV without.", "The shortest contact between the crystal's layers is Bi–Cl, which may be partly a chemical bond, unlike those in the van der Waals crystals of our tests."]}, "run_times": {"this_property": ["r²SCAN+rVV10 single point, 18 runs (20 atoms): from 9 s to 18 s (both of those: 36 k-points) on 16 vCPUs (AMD EPYC), summing to 4.0 min.", "r²SCAN+rVV10 relaxation in a fixed cell, 5 runs (20 atoms, 12 k-points, cell with vacuum): from 22 s (7 steps) to 39 s (8 steps) on 16 vCPUs (AMD EPYC), summing to 2.3 min.", "r²SCAN+rVV10 single point with band energies, 4 runs (20 atoms, 12 k-points, cell with vacuum): from 27 s (bands at 28 k-points) to 44 s (bands at 62 k-points) on 16 vCPUs (AMD EPYC), summing to 2.4 min.", "HSE06 single point with band energies, 2 runs (20 atoms, bands at 2 k-points): 30 s (30 k-points) and 43 s (6 k-points, cell with vacuum) on 32 vCPUs (AMD EPYC).", "r²SCAN+rVV10+SOC single point with band energies, 2 runs (20 atoms, 9 k-points, cell with vacuum): 48 s (bands at 14 k-points) and 58 s (with a search for the band edges over many further k-points) on 16 vCPUs (AMD EPYC).", "Together these used 3.4 vCPU-hours."]}}